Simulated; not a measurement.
{"formula": "NiAl2Si", "space_group": "P-3m1", "property": "optical response and colour of a metal", "method": {"name": "r²SCAN", "program": "dft", "known_error": "In our tests on 21 metals, its reflectance near 633 nm missed the measured one by 4 percentage points in the median, but by 19 to 28 in copper, TiN and AuAl₂, and in an earlier test by 38 in VN."}, "notes": ["The spectrum is that of independent particles, without local fields or spin–orbit coupling. The free electrons' damping isn't calculated, but taken as 0.1 eV. The transitions between bands are smeared by 0.1 eV, and their lifetimes, which would smooth peaks and dips, are left out.", "A reflectance is a flat surface's at normal incidence, and the colour is that of its mirror reflection in daylight. They and ε are means over polarisations. The film is free-standing and has that mean ε, and the sunlight is AM1.5G. The sphere is far smaller than the wavelength, and a value for a range is a mean over photon energy. The dip is the lowest clear local minimum from 390 to 750 nm, and its place is only rough.", "The lowest plasmon is taken as the first energy at which ε₁ rises through zero with an ε₂ under 2, or under 5 if that zero is sharp. The strongest peak of energy loss can lie far higher. Over 8 eV ε₁ often grazes zero, so the plasmon can be many eV wide, and another zero could have counted. Its energy hasn't been tested against measurement."], "values": {"unscreened_plasma_energy_of_free_electrons_eV": 6.53, "least_unscreened_plasma_energy_over_polarisations_eV": 6.06, "polarisation_of_plasmon_and_onset": "along c", "lowest_plasmon_eV": 17.45, "interband_onset_eV": null, "reflectance_percent": {"450 nm": 51, "550 nm": 52, "633 nm": 56, "650 nm": 58}, "permittivity_at_633_nm": {"ε1": -3.8, "ε2": 17}, "dip_in_reflectance": {"wavelength_nm": 410, "reflectance_percent": 47}, "interband_ε2": {"0.5 eV": 29, "0.75 eV": 15, "1 eV": 15, "1.25 eV": 19, "1.5 eV": 22, "2 eV": 16, "3 eV": 14, "5 eV": 9.0}, "plasmonic_quality_−ε1/ε2_at_633_nm": 0.23, "colour_CIELAB": {"L*": 77, "a*": 1, "b*": 2, "C*": 2}, "sunlight_absorbed_by_an_opaque_piece_percent": 38, "daylight_through_a_10_nm_film_percent": 26, "width_of_hyperbolic_range_eV": 0.0, "absorption_of_a_small_sphere_in_water_um2_per_um3": {"400 to 700 nm": 15, "700 to 1350 nm": 5.8}, "mean_interband_ε2_from_800_to_2500_nm": 19}, "structure": {"cell": {"a": 3.929, "c": 4.517}, "sites": [["Ni", "1a", 0, 0, 0], ["Al", "2d", "1/3", "2/3", 0.1986], ["Si", "1b", 0, 0, 0.5]], "relaxed_in": "r²SCAN", "starting_structure": "a calculated one from the Alexandria database"}, "ground_state": {"method": "r²SCAN", "program": "dft", "energy_above_hull_meV_per_atom": 92, "magnetic_order": "none"}, "notes_on_the_results": {"notes": ["The free electrons' plasma energy is 6.53 eV (6.1 across c and 7.4 along c). The plasmon is given for light polarised along c, where the crystal conducts best. That polarisation's ε₁ first rises through zero at 3.02 eV, but with an ε₂ of 16 that is too damped to count as a plasmon. The lowest zero that is sharp, or has little loss, is the plasmon at 17.45 eV.", "Up to 8 eV, the mean ε₂ of the transitions between bands has a local peak of 23 at 1.6 eV. For light polarised along c, the ε₂ of the transitions between bands is already over 1 at 0.3 eV, the lowest energy that is looked at, so no onset is given. A clear window, in which it stays under 1 just above the plasmon, is looked for only where the plasmon lies under 5 eV.", "At 633 nm, depending on the polarisation, it reflects 53% across c and 62% along c, a contrast of 9 points.", "The absorption of a small sphere of it in water has no strong, clear peak between 0.5 and 5 eV, but rises to 55 μm² per μm³ by 5 eV. The sphere's plasmon needs ε₁ near −3.5 and a small ε₂.", "From 2.51 eV to 3.01 eV, ε₁ is negative for one polarisation and positive for another, and that is the widest of several such stretches. But to count as hyperbolic it has to be larger in size than ε₂ in both, and no such range is 0.05 eV wide. Within that stretch it comes nearest at 2.95 eV, where ε is 1.5 + 14i across c and −1.6 + 14i along c."]}, "run_times": {"this_property": ["r²SCAN single point with independent-particle optics (4 atoms, 1,152 k-points, 40 bands, k·p interpolation between the k-points): 44 s on 4 vCPUs (Intel Xeon)."]}}